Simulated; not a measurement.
{"formula": "Zn2SnSe4", "space_group": "P-42m", "property": "band gap", "method": {"name": "HSE06, without phonons or spin–orbit coupling, but for the values that name the coupling", "program": "dft", "known_error": "In our tests on 150 semiconductors to which it gave 1 to 4 eV, HSE06 missed the measured gap by 0.3 eV on average, and was up to about 1 eV too narrow in ionic ones."}, "notes": ["The change that spin–orbit coupling makes to the gap is from HSE06 made self-consistent with it.", "In our tests on 16 gaps under 4 eV, HSE06 with the coupling was 0.2 eV narrower than measured on average, and it can be 1 eV narrower in an ionic crystal."], "caution": "The crystal's structure or ground state is in some doubt; see the notes after the results.", "structure": {"cell": {"a": 5.621, "c": 5.546}, "sites": [["Zn", "2e", 0.5, 0, 0], ["Sn", "1b", 0.5, 0.5, 0.5], ["Se", "4n", 0.2271, 0.2271, 0.2582]], "relaxed_in": "r²SCAN+rVV10", "starting_structure": "a calculated one from the Alexandria database"}, "values": {"band_gap_eV": 1.34, "gap_type": "direct", "valence_top_at": "Γ", "conduction_bottom_at": "Γ", "least_direct_gap_eV": 1.34, "band_gap_with_spin_orbit_eV": 1.25, "least_direct_gap_with_spin_orbit_eV": 1.25}, "ground_state": {"method": "r²SCAN+rVV10", "program": "dft", "energy_above_hull_meV_per_atom": 30, "band_gap_eV": 0.84, "band_gap_with_spin_orbit_eV": 0.78, "magnetic_order": "none"}, "notes_on_the_results": {"notes": ["The remaining notes are on the crystal's structure and ground state.", "Another structure of this formula, one built by analogy in space group I-42m, lies 5 meV per atom below the crystal."]}, "run_times": {"this_property": ["HSE06 single point with band energies (7 atoms, 5×5×5 k-mesh, bands at 3 k-points): 25 s on 16 vCPUs (AMD EPYC).", "HSE06 single point (7 atoms, 3×3×3 k-mesh): 7 s on 16 vCPUs (AMD EPYC).", "HSE06+SOC single point (7 atoms, 3×3×3 k-mesh): 38 s on 16 vCPUs (AMD EPYC).", "Together these used 19 vCPU-minutes."]}}